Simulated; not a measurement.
{"formula": "SrCa3Hf4O12", "space_group": "Pm", "property": "point defect", "of": {"defect": "F on O's site", "site": ["O", "1b", 0.0891, 0.5, 0.4894]}, "method": {"name": "HSE06 supercell at one k-point, with the atoms held where r²SCAN left them after a search in PBEsol, and corrected for its size", "program": "VASP 6.6.1, with our DFT code for the band gap and the permittivities, and pydefect 0.10.1 for the correction"}, "notes": ["Only the nearest neighbours are listed, so longer bonds may be left out.", "The remaining notes are on the crystal's structure and ground state.", "The gap in r²SCAN is typically 20 to 30% too narrow, by our tests."], "caution": "Some of these results are doubtful; see the notes after them.", "values": {"host_band_gap_eV": 6.07, "stable_charges": [1, 0, -1], "transition_levels": [{"charges": "+1/0", "above_valence_band_eV": 6.06, "below_conduction_band_eV": 0.01, "kind": "shallow donor"}, {"charges": "0/-1", "above_valence_band_eV": 6.07, "below_conduction_band_eV": 0.0}]}, "structure": {"cell": {"a": 5.61, "b": 8.022, "c": 5.752, "beta": 89.91}, "sites": [["Sr", "1a", -0.0015, 0, -0.0039], ["Ca", "1a", 0.4754, 0, 0.5063], ["Ca", "1b", 0.4986, 0.5, 0.415], ["Ca", "1b", 0.9782, 0.5, 0.9064], ["Hf", "2c", 0.4884, 0.2531, 0.9591], ["Hf", "2c", 0.9896, 0.2522, 0.4565], ["O", "1a", 0.5664, 0, 0.9201], ["O", "1a", 0.8894, 0, 0.4405], ["O", "1b", 0.0891, 0.5, 0.4894], ["O", "1b", 0.3858, 0.5, 1.0015], ["O", "2c", 0.1965, 0.2093, 0.7491], ["O", "2c", 0.2914, 0.1982, 0.2582], ["O", "2c", 0.6947, 0.3063, 0.6648], ["O", "2c", 0.7904, 0.3024, 0.1591]], "relaxed_in": "r²SCAN", "starting_structure": "a calculated one from the Materials Project"}, "ground_state": {"method": "r²SCAN", "program": "our DFT code", "energy_above_hull_meV_per_atom": 8, "magnetic_order": "none"}, "notes_on_the_results": {"notes": ["Charges from +1 to −1 were calculated, in a supercell of 80 atoms whose images lie 11.2 Å apart. There, at one mean-value k-point, away from Γ, VASP relaxed 14 defect structures with PBEsol, and then, with r²SCAN, the best at each charge that the defect held. A relaxation stops, often at its first step in the second functional, once it is predicted to gain under 4 meV more in the first or 8 meV in the second, and that gain is counted. One that runs out of steps may have up to 50 meV left. The size correction (after Kumagai and Oba) uses a static permittivity of 24 to 37 by axis. Of three sites it is on the one that is lowest at a charge of +1, by 0.04 and 0.06 eV in PBEsol. Its other charges were started only there, and on another site its levels may differ. Of the eight sites that O has, only three were calculated.", "VASP then ran HSE06 on four of the defect's structures and on the perfect cell, with the atoms held. Those are the states that were stable in r²SCAN or might become so, and the hybrid hasn't tested any other charge. The valence-band top is the perfect cell's highest level, moved by r²SCAN's step from its k-point to the true top, and the gap of 6.1 eV is HSE06's by our DFT code. These values leave out spin–orbit coupling, which narrows the ground state's gap by 0.08 eV.", "As the Fermi level rises through the gap, the defect's charge goes from +1 to 0, then −1. (+1/0) is shallow: no deeper state of its electron was found, and a hydrogen-like model with a calculated band mass of 0.81 free-electron masses binds it by roughly 0.013 eV. (0/−1) lies 6.07 eV above the valence-band top and 0.00 eV below the conduction-band bottom.", "Counting from the valence-band top, the study from r²SCAN's energies, in the same gap, has (+1/0) at 5.97 eV; (0/−1) at 6.01 eV. That study's energy at a charge of 0 isn't plain r²SCAN's, whose self-interaction tends to spread a carrier. The trapped electron's energy is taken from its orbital, as calculated in the same structure without that carrier. Not all of that study's levels are settled.", "At a charge of +1, it has 2 Hf at 2.23 Å and 2 Ca at 2.41 to 2.60 Å, where O had 2 Hf at 2.07 Å and 2 Ca at 2.34 to 2.48 Å. At a charge of −1, it has 2 Hf at 2.18 Å, 2 Ca at 2.24 to 2.62 Å and 3 O at 2.53 to 2.57 Å, where O had 2 Hf at 2.07 Å and 2 Ca at 2.34 to 2.48 Å (of which 1 Ca is now 3.64 Å away), and lies 1.0 Å off the site.", "These further numbers aren't settled. Another state at a charge of 0 isn't counted, since a carrier has a wide orbital, which in so small a cell gains too much by exchange with itself. If it is counted, then by HSE06's own states, at +1, 0 and −1, (+1/0) lies 0.29 eV inside the conduction band. The energy of so spread an electron depends on the cell. At its one k-point, the perfect crystal's lowest empty level lies 0.36 eV above the conduction-band bottom, and the electron gains up to 0.13 eV by exchange with itself.", "A shallow level's depth isn't the hybrid's own, since the model takes its mass and permittivity from the study in r²SCAN. The level (0/−1) lies so near the conduction-band bottom that the charge −1 may not be stable. HSE06 often makes so wide a gap too narrow, by a few tenths of an eV or, in the widest, by over 2 eV, so levels may lie further from one edge or both than is given, and one just inside the true gap may be missed."], "on_the_method": {"known_error": "Twenty donors' levels were 0.13 eV from measured ones on average, but the eight deeper than 0.1 eV were 0.3 off and the worst 1.2."}}, "run_times": {"this_property": ["Our DFT code, r²SCAN single point (20 atoms, 36 k-points): 23 s on 4 vCPUs (Intel Xeon).", "Our DFT code, HSE06 single point with band energies (20 atoms, 24 k-points, bands at 1 k-point): 90 s on 16 vCPUs (Intel Xeon).", "Our DFT code, r²SCAN single point with band energies (20 atoms, 84 k-points, bands at 4 k-points): 39 s on 4 vCPUs (Intel Xeon).", "Our DFT code, r²SCAN DFPT Γ-point phonons, permittivity and Born charges with their ground state (20 atoms, 36 k-points, further k-points of its own for the field's response): 93 s on 16 vCPUs (AMD EPYC).", "pydefect, finite-size charge corrections, 18 runs: 1 to 3 s each on 4 vCPUs (AMD EPYC), summing to 35 s.", "Its runs, timed or not, include those on the perfect crystal, and the semilocal search for the defect's structures."]}}